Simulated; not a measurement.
{"formula": "Zn3ScAlO6", "space_group": "R3m", "property": "Pockels effect", "method": {"name": "r²SCAN perturbation theory for χ⁽²⁾, the Raman tensors, the Born charges and the vibrations at Γ, in a clamped cell at 0 K and at low optical frequency", "program": "The DFT code, with our own scripts for combining those by Veithen, Gonze and Ghosez's formula", "known_error": "In our tests on ten bulk crystals with gaps over 1.5 eV in r²SCAN, a main entry was typically 16% from the measured one and 0.6 to 1.3 times it, but three or four times off against films of AlN and GaN, and other entries were rougher."}, "notes": ["r is in Voigt's notation, with x along a and z along c. Symmetry gives the entries that aren't listed, and all change sign in the inverted crystal.", "Each largest value is over all polarisations of the light and directions of the field. The field's sense, which isn't given, is the one that makes r positive, and its parts' signs follow that.", "A field E changes the refractive index n by −n³rE/2.", "r²SCAN can make the gap of an oxide of Zn far too narrow and the electrons' response too large, as in our tests it made ZnO's d₃₃ three times what Zu et al. (arXiv:2304.14532) measured.", "The remaining notes are on the crystal's structure and ground state.", "The gap in r²SCAN is typically 20 to 30% too narrow, by our tests."], "structure": {"cell": {"a": 3.216, "c": 41.128}, "sites": [["Zn", "3a", 0, 0, 0], ["Zn", "3a", 0, 0, 0.1242], ["Zn", "3a", 0, 0, 0.5213], ["Sc", "3a", 0, 0, 0.2607], ["Al", "3a", 0, 0, 0.3954], ["O", "3a", 0, 0, 0.0621], ["O", "3a", 0, 0, 0.172], ["O", "3a", 0, 0, 0.3495], ["O", "3a", 0, 0, 0.4413], ["O", "3a", 0, 0, 0.5689], ["O", "3a", 0, 0, 0.9525]], "relaxed_in": "r²SCAN", "starting_structure": "a calculated one, made by putting other elements into a structure from the Materials Project or the Crystallography Open Database and relaxing it with the learned potential PET-OMat"}, "values": {"largest_r_pm_per_V": 0.55, "largest_n3r_pm_per_V": 4.14, "largest_n3r_over_the_permittivity_along_the_field_pm_per_V": 0.37, "of_the_largest_r": {"light_polarised": "at θ = 65° from z and φ = −30° from x", "field": "at θ = 51° from z and φ = −30° from x", "electrons_part_pm_per_V": 0.31, "ions_part_pm_per_V": 0.24, "clamped_permittivity_along_the_field": 11.2, "vibrations_that_give_most": [{"frequency_cm-1": 176, "part_pm_per_V": 0.11, "kinetic_energy": "52% on Zn, 29% on O and 12% on Al"}, {"frequency_cm-1": 62, "part_pm_per_V": 0.08, "kinetic_energy": "55% on Zn, 24% on O and 16% on Sc"}, {"frequency_cm-1": 413, "part_pm_per_V": 0.07, "kinetic_energy": "84% on O and 15% on Zn"}]}, "r_pm_per_V": {"r13": -0.39, "r51": -0.27, "r22": -0.26, "r33": -0.16}, "electrons_parts_pm_per_V": {"r13": -0.25, "r51": -0.26, "r22": -0.03, "r33": -0.01}, "ions_parts_pm_per_V": {"r13": -0.13, "r51": -0.01, "r22": -0.23, "r33": -0.15}, "refractive_indices_for_light_polarised": {"across c": 1.967, "along c": 1.929}}, "ground_state": {"method": "r²SCAN", "program": "dft", "energy_above_hull_meV_per_atom": 38, "magnetic_order": "none"}, "notes_on_the_results": {"notes": ["The electrons' response keeps r²SCAN's own gap, which is about 2.6 eV on its k-mesh, though a mesh can miss the band edges. The cell is clamped, as above its acoustic resonances, so the part that a piezoelectric strain adds is left out.", "The product n³r is largest for about the same light and field as r.", "The ratio of n³r to the clamped permittivity along the field is largest for about the same light and field as r."]}, "run_times": {"this_property": ["r²SCAN DFPT Raman tensors and χ⁽²⁾ with their ground state (11 atoms, 100 k-points, further k-points of its own for the field's response): 3.3 min on 16 vCPUs (Intel Xeon).", "r²SCAN DFPT Γ-point phonons, permittivity and Born charges with their ground state (11 atoms, 169 k-points, further k-points of its own for the field's response): 50 s on 16 vCPUs (Intel Xeon).", "Together these used 67 vCPU-minutes."]}}